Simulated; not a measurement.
{"formula": "Ru2MnAl", "space_group": "Fm-3m", "property": "plasma frequency and Fermi velocity", "method": {"name": "r²SCAN", "program": "The DFT code and BoltzTraP2 26.3.1", "known_error": "In our tests on 28 metals, its plasma frequencies missed the measured ones by 13% in the median and were mostly too high, most of all in the magnets Fe and FeSn, at 1.7 and 2.6 times the measured."}, "notes": ["BoltzTraP2 interpolated the bands from 512 irreducible k-points. The sums over the Fermi surface are at 300 K, without spin–orbit coupling, averaged over magnetic domains. The plasma frequency is Drude's, unscreened. All electrons are taken to have one mean free path λ, which isn't calculated. Correlations that make electrons heavier are left out.", "These are the figures of the magnetic order that is given, and can change much with that order.", "The remaining notes are on the crystal's structure and ground state.", "r²SCAN can give a metal moments that are too large, or that the real one lacks, and can choose the wrong order."], "values": {"plasma_frequency_eV": 2.55, "rms_fermi_velocity_1e5_m_per_s": 2.82, "resistivity_times_mean_free_path_1e-16_ohm_m2": 22.8}, "structure": {"cell": {"a": 5.946}, "sites": [["Ru", "8c", 0.25, 0.25, 0.25], ["Mn", "4a", 0, 0, 0], ["Al", "4b", 0.5, 0.5, 0.5]], "relaxed_in": "r²SCAN", "starting_structure": "a calculated one from the Open Quantum Materials Database"}, "ground_state": {"method": "r²SCAN", "program": "dft", "energy_above_hull_meV_per_atom": 0, "magnetic_order": "antiferromagnetic"}, "notes_on_the_results": {"notes": ["On their own k-mesh, these sums have 0.41 states per eV and atom at the Fermi level."]}, "run_times": {"this_property": ["r²SCAN single point with band energies, 5 runs (8 atoms, 864 k-points, spin-polarised): from 9 s (bands at 98 k-points) to 25 s (bands at 320 k-points) on 16 vCPUs (AMD EPYC), summing to 84 s.", "BoltzTraP2, band interpolation and Boltzmann transport, 3 runs (8 atoms, 14 bands): from 4 s (98 irreducible k-points) to 5 s (512 irreducible k-points) on 4 vCPUs (AMD EPYC), summing to 13 s.", "Together these used 23 vCPU-minutes."]}}